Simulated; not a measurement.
{"formula": "HgZn2S3", "space_group": "Fdd2", "property": "point defect", "of": {"defect": "N on S's site", "site": ["S", "16b", 0.0012, 0.2584, 0.1338]}, "method": {"name": "HSE06 supercell at one k-point, with the atoms held where r²SCAN left them after a search in PBEsol, and corrected for its size", "program": "VASP 6.6.1, with our DFT code for the band gap and the permittivities, and pydefect 0.10.1 for the correction"}, "notes": ["VASP then ran HSE06 on six of the defect's structures and on the perfect cell, with the atoms held. Those are the states that were stable in r²SCAN or might become so, and the hybrid hasn't tested any other charge. The valence-band top is the perfect cell's highest level, moved by r²SCAN's step from its k-point to the true top, and the gap of 2.1 eV is HSE06's by our DFT code. These values leave out spin–orbit coupling, which hardly changes the ground state's gap.", "Only the nearest neighbours are listed, so longer bonds may be left out.", "The remaining notes are on the crystal's structure and ground state.", "The gap in r²SCAN is typically 20 to 30% too narrow, by our tests."], "caution": "Some of these results are doubtful; see the notes after them.", "values": {"host_band_gap_eV": 2.11, "stable_charges": null, "transition_levels": [{"charges": "+2/-1", "above_valence_band_eV": null, "below_conduction_band_eV": null}]}, "structure": {"cell": {"a": 7.88, "b": 23.652, "c": 11.056}, "sites": [["Hg", "16b", 0.0033, 0.1707, 0], ["Zn", "8a", 0, 0, 0.4993], ["Zn", "8a", 0, 0, 0.9994], ["Zn", "16b", 0.0003, 0.165, 0.4996], ["S", "16b", 0.0012, 0.2584, 0.1338], ["S", "16b", 0.0161, 0.4207, 0.6224], ["S", "16b", 0.0174, 0.0824, 0.617]], "relaxed_in": "r²SCAN", "starting_structure": "a calculated one from the Alexandria database"}, "ground_state": {"method": "r²SCAN", "program": "our DFT code", "energy_above_hull_meV_per_atom": 21, "magnetic_order": "none"}, "notes_on_the_results": {"notes": ["Charges from +3 to −1 were calculated, in a supercell of 72 atoms whose images lie 11.1 Å apart. There, at one mean-value k-point, away from Γ, VASP relaxed 19 defect structures with PBEsol, and then, with r²SCAN, the best at each charge that the defect held. A relaxation stops, often at its first step in the second functional, once it is predicted to gain under 4 meV more in the first or 8 meV in the second, and that gain is counted. One that runs out of steps may have up to 50 meV left. The size correction (after Kumagai and Oba) uses a static permittivity of 11.5 to 12.2 by axis. Of three sites it is on the one that is lowest at a charge of −1, by 0.00 and 0.00 eV in PBEsol. Its other charges were started only there, and on another site its levels may differ.", "The study in r²SCAN has these doubts. The closed shell at a charge of +1 came out unstable beside a stable open one, from whose structure it wasn't started. So a lower form or spin of it may have been missed, and its energy and levels aren't settled. The hybrid ran only on its structures, so a level beside a charge of +1 isn't settled here either.", "As the Fermi level rises through the gap, the defect's charge seems to go from +2 to −1. (+2/−1) isn't settled, and came out 0.43 eV above the valence-band top and 1.68 eV below the conduction-band bottom. It takes more than one electron at once (negative U), and there the charge +1 lies 0.14 eV higher and 0 lies 0.27 eV higher.", "Counting from the valence-band top, the study from r²SCAN's energies, in the same gap, has (+2/−1) at 0.37 eV. Not all of that study's levels are settled.", "At a charge of −1, it has 3 Zn at 1.96 Å and 1 Hg at 2.19 Å, where S had 3 Zn at 2.35 Å and 1 Hg at 2.55 Å. At a charge of +2, with one unpaired electron and 70% of the atoms' spin on one N, it has 1 S at 1.65 Å and 2 Zn at 2.03 Å, where S had 3 Zn at 2.35 Å and 1 Hg at 2.55 Å (of which 1 Hg is now 3.96 Å away and 1 Zn is now 3.06 Å away), and lies 0.8 Å off the site, and one S atom has moved 1.7 Å towards the defect's site.", "At a charge of +3, HSE06 leaves a force of 1.0 eV/Å, net of any in the perfect cell, on an atom of a localised state that misses being stable by 0.08 eV, so that state might gain up to some tenths of an eV by relaxing."], "on_the_method": {"known_error": "Only two deep acceptors' levels were checked, which were 0.06 and 0.13 eV deeper than measured."}}, "run_times": {"this_property": ["Our DFT code, r²SCAN single point (24 atoms, 25 k-points): 24 s on 4 vCPUs (AMD EPYC).", "Our DFT code, HSE06 single point (24 atoms, 32 k-points): 2.3 min on 32 vCPUs (AMD EPYC).", "Our DFT code, r²SCAN single point with band energies (24 atoms, 48 k-points, bands at 4 k-points): 37 s on 4 vCPUs (AMD EPYC).", "Our DFT code, r²SCAN DFPT Γ-point phonons, permittivity and Born charges with their ground state (24 atoms, 48 k-points, further k-points of its own for the field's response): 6.1 min on 16 vCPUs (AMD EPYC).", "pydefect, finite-size charge corrections, 31 runs: 2 to 4 s each on 4 vCPUs, summing to 84 s.", "Its runs, timed or not, include those on the perfect crystal, and the semilocal search for the defect's structures."]}}